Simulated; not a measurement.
{"formula": "Co3GaN", "space_group": "Pm-3m", "property": "relaxed structure and formation energy", "method": {"name": "r²SCAN", "program": "dft", "known_error": "On magnetic metals in our tests, it missed measured formation enthalpies by 0.08 eV per atom and volumes by 2% on average. Its competing phases and elements may have used any of our builds. Put on one zero, their energies agreed within 0.13 meV per atom in nine of ten, but about one magnetic run in fifty ended in another state."}, "notes": ["A learned potential took the relaxation's first steps, and DFT finished it. No distortion of lower symmetry was looked for, except any that an order of spins or orbitals brings, so the crystal may be unstable against one.", "The hull is built from a list of measured and predicted phases of these elements, in the same method. Most of those were relaxed by a learned potential and then loosely by DFT, which in a few left the potential's cell as it was.", "In our tests the cohesive energies of 22 transition metals missed by 0.4 eV per atom on average, and a compound carries its elements' errors in proportion.", "The states at the Fermi level are averaged over about 0.1 eV.", "Our list of phases has no other structure of this formula, so none was compared.", "r²SCAN can give a metal moments that are too large, or that the real one lacks, and can choose the wrong order.", "r²SCAN puts the magnetic metals Cr, Fe and Co too low in energy beside many of their compounds, so this crystal's energy above the hull may be too high."], "values": {"formation_energy_eV_per_atom": -0.082, "energy_above_hull_meV_per_atom": 180, "cohesive_energy_eV_per_atom": 4.44, "band_gap_eV": 0.0, "states_at_fermi_level_per_eV_per_atom": 0.34, "unenhanced_sommerfeld_coefficient_mJ_per_K2_per_mol_of_atoms": 0.79, "density_g_per_cm3": 8.39, "volume_Å3_per_atom": 10.31, "magnetic_order": "ferromagnetic", "kind_of_order_is_decided_in_this_method": true, "net_moment_μB_per_formula_unit": 3.23, "dimensions_of_bonding": 3, "is_polar": false, "nearest_neighbours_Å": {"Co–N": 1.86, "Co–Ga": 2.63}, "neighbours": {"Co": "2 N at 1.86 Å (180° apart), 8 Co at 2.63 Å and 4 Ga at 2.63 Å", "Ga": "12 Co at 2.63 Å [cuboctahedron]", "N": "6 Co at 1.86 Å [NCo₆ octahedron]"}, "shortest_distances_of_other_pairs_Å": {"Ga–Ga": 3.72}, "lowest_mixture_of_other_formulas": [{"formula": "Co", "share_of_atoms": 0.6}, {"formula": "GaN", "space_group": "P6_3mc", "share_of_atoms": 0.4, "formation_energy_eV_per_atom": -0.653, "structure_is_from": "the Materials Project"}], "energy_above_that_mixture_meV_per_atom": 180}, "structure": {"cell": {"a": 3.722}, "sites": [["Co", "3c", 0, 0.5, 0.5], ["Ga", "1a", 0, 0, 0], ["N", "1b", 0.5, 0.5, 0.5]], "relaxed_in": "r²SCAN", "before_relaxation": {"source": "a calculated one from the Alexandria database", "space_group": "Pm-3m", "cell": {"a": 3.751}, "sites": [["Co", "3c", 0, 0.5, 0.5], ["Ga", "1a", 0, 0, 0], ["N", "1b", 0.5, 0.5, 0.5]]}}, "notes_on_the_results": {"notes": ["The formation energy is relative to ferromagnetic fcc Co (lower in r²SCAN than its usual form), α-Ga and N₂ molecules.", "The relaxed crystal is itself among the listed phases, one built by analogy."]}, "run_times": {"relaxation_and_ground_state": ["The learned potential PET-OMat, first guess at the structure, which DFT may not use (5 atoms): 27 s on 4 vCPUs (AMD EPYC).", "r²SCAN single point, 10 runs: from 5 s (5 atoms, 864 k-points, light settings) to 23 s (10 atoms, 432 k-points, spin-polarised, light settings) on 4 vCPUs (AMD EPYC), summing to 1.8 min.", "r²SCAN single point, 2 runs (spin-polarised): 13 s (10 atoms, 968 k-points) and 15 s (20 atoms, 256 k-points, light settings) on 16 vCPUs (AMD EPYC).", "r²SCAN relaxation (5 atoms, 686 k-points, spin-polarised, 5 steps): 11 s on 4 vCPUs (AMD EPYC).", "r²SCAN relaxation, 2 runs (10 atoms, spin-polarised): 12 s (384 k-points, 6 steps) and 28 s (350 k-points, 11 steps) on 16 vCPUs (AMD EPYC).", "r²SCAN single point with band energies (5 atoms, 13×13×13 k-mesh, bands at 146 k-points, spin-polarised): 15 s on 4 vCPUs (AMD EPYC).", "Together these used 29 vCPU-minutes."]}}